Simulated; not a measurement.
{"formula": "CaZn2Al2", "space_group": "I4/mmm", "property": "barrier to an atom's migration", "of": {"atom": "Al", "mechanism": "interstitial", "path": "the easiest"}, "method": {"name": "a search for hops in the learned potential PET-MAD, which gave no path to be calculated in r²SCAN", "program": "UPET 0.3.1 and ASE 3.30", "known_error": "For self-interstitials in our tests, plain r²SCAN was within 0.06 eV of the measured barrier in four pure metals, and 0.8 eV above it in platinum."}, "notes": ["The search ran in the learned potential PET-MAD, in a supercell of 45 atoms that repeats every 10.4 Å, with the crystal's lattice held. The interstitial and its saddles were then relaxed again in a cell of 270 atoms (17.4 Å), whose energies are given.", "Within one search, any second potential only recalculates the energies, with no atom moved, and its figures aren't given here."], "caution": "Some of these results are doubtful; see the notes after them.", "values": {"barrier_eV": null}, "structure": {"cell": {"a": 4.11, "c": 11.241}, "sites": [["Ca", "2a", 0, 0, 0], ["Zn", "4e", 0, 0, 0.3908], ["Al", "4d", 0, 0.5, 0.25]], "relaxed_in": "r²SCAN", "starting_structure": "a calculated one from the Materials Project"}, "ground_state": {"method": "r²SCAN", "program": "dft", "energy_above_hull_meV_per_atom": 0, "magnetic_order": "none"}, "notes_on_the_results": {"notes": ["No barrier is given, since in the learned potential PET-MAD the extra Al takes a site of Zn and pushes that atom out, which would then move on in its place.", "The interstitial can rest in several forms. The lowest turned up only along one of the paths, and is at (0.50, 0.50, 0.10), with 2 Zn at 2.44 to 2.57 Å and 4 Al at 2.73 Å (1 atom of Zn has moved 2.5 Å). Form A, which is 0.37 eV higher, is at (0.00, 0.00, 0.17), with 4 Al at 2.55 Å, 5 Zn at 2.58 to 2.79 Å and 1 Ca at 2.71 Å. Form B, which is 0.88 eV higher, is at (0.00, 0.50, 0.00), with 4 Zn at 2.44 Å, 2 Ca at 2.68 Å and 2 Al at 2.80 Å.", "Energies are counted from the interstitial's lowest form. The interstitial's lowest hops are one from form A to form A, in which 2 atoms move together, by 2.26 and 2.24 Å, with its saddle at 0.90 eV; one from form A to form B, in which 2 atoms move together, by 2.81 and 2.25 Å, at 1.30 eV; one from form A to form A, in which 2 atoms move together, by 2.25 and 2.24 Å, at 1.36 eV; one from form B to form B, of 2.89 Å along ⟨110⟩, at 1.48 eV; one from form B to form B, in which 2 atoms move together, by 2.81 and 2.81 Å, at 1.69 eV in the smaller cell. A saddle that is given only for the smaller cell couldn't be followed into the larger. Of 11 candidate hops, 8 were followed to a saddle, and 2 of those proved to be several hops in a row. The search dropped 3 of the 11 beforehand, for lying over about 5 eV halfway or for sliding to another resting place.", "As the potential relaxes them, without DFT, the hops that it followed to a saddle cross the crystal in the ab plane at 0.90 eV, which fails a check and may be far off. That figure doesn't count as a value. Every barrier, place, length and energy here, but the perfect crystal's, comes from structures that the learned potential relaxed and DFT didn't."]}, "run_times": {"this_property": ["The learned potential PET-MAD, relaxations and nudged elastic bands for an interstitial's hops, then single points of the smaller cell in PET-OMat (46 atoms, at least 8 paths, minima and saddles relaxed again with 271 atoms): 9.3 min on 16 vCPUs (Intel Xeon)."]}}